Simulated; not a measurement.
{"formula": "HfCoSi", "space_group": "P4/nmm", "property": "orbital make-up of the electronic states", "method": {"name": "r²SCAN, with Löwdin's projections of the states", "program": "our DFT code", "known_error": "In our tests on 61 crystals, our DFT code and VASP agreed within 0.05 eV on a centre and 1 point on a share nine times in ten, but another choice of orbitals often changes a share by 10 to 60% of itself, and typically moves a centre by 0.1 eV, or by 0.3 for an early metal's d and 0.7 for a metal's p."}, "notes": ["Our DFT code projects the states on free atoms' orbitals, made orthogonal by Löwdin's method, and our own script averages over energy, so counts and shares are approximate.", "A shell's centre is the mean energy of the middle 80% of its filled states, over all its element's atoms, and its marks are the means around their 10% and 90% points. Its count includes its share of the bonds, so a formally empty shell has one too.", "Energies are from the Fermi level, and states are counted down to −12 eV, or −17 for Hf 5d and Si 3p. A shell may have gaps between its marks, so its centre is a mean and needn't be a level. Weight in a distant band can pull a mark far out, and the centre too.", "Densities of states are of both spins, and are converged to about 5%, except beside narrow peaks and in dips. Those at the Fermi level are averaged over about 0.1 eV, so beside a steep edge they take in its tail.", "The rest of the states lies in shells that aren't named, such as most elements' outer s, or in no orbital, as between the atoms. Most metals' empty p shells aren't projected on, so their neighbours' counts and shares take in part of that weight.", "These states are calculated without spin–orbit coupling, which would split Hf 5d.", "The remaining notes are on the crystal's structure and ground state.", "r²SCAN puts the magnetic metals Cr, Fe and Co too low in energy beside many of their compounds, so one that has been made can seem unstable, most of all where that element is among its competing phases."], "caution": "The crystal's structure or ground state is in some doubt; see the notes after the results.", "structure": {"origin_choice": 2, "cell": {"a": 3.706, "c": 6.321}, "sites": [["Hf", "2c", 0.25, 0.25, 0.3311], ["Co", "2a", 0.75, 0.25, 0], ["Si", "2c", 0.25, 0.25, 0.7825]], "relaxed_in": "r²SCAN", "starting_structure": "a calculated one from the Open Quantum Materials Database"}, "values": {"filled_shells": {"Hf 5d": {"electrons_per_atom": 3.2, "centre_eV": -2.45, "lower_mark_eV": -6.8, "upper_mark_eV": -0.4}, "Co 3d": {"electrons_per_atom": 8.0, "centre_eV": -2.14, "lower_mark_eV": -4.2, "upper_mark_eV": -0.9}, "Si 3p": {"electrons_per_atom": 3.1, "centre_eV": -3.69, "lower_mark_eV": -5.9, "upper_mark_eV": -1.3}}, "states_at_the_fermi_level_per_eV_per_atom": 0.71, "mean_states_per_eV_per_atom_in_ranges_from_the_fermi_level": {"−1.5 to 0 eV": 0.99, "−0.3 to 0 eV": 0.64, "0 to 0.3 eV": 0.56, "0 to 1.5 eV": 0.54}, "shares_at_the_fermi_level_percent": {"Hf 5d": 45, "Co 3d": 40, "Si 3p": 10, "the rest": 5}, "states_at_the_fermi_level_per_eV_per_atom_of_its_element": {"Hf 5d": 0.95, "Co 3d": 0.86, "Si 3p": 0.21}}, "ground_state": {"method": "r²SCAN", "program": "our DFT code", "energy_above_hull_meV_per_atom": 33, "magnetic_order": "none"}, "notes_on_the_results": {"notes": ["Within 1.5 eV of the Fermi level the density of states, per eV and atom and averaged over about 0.1 eV, is highest (1.82) at the lower end of that range. Within 1.5 eV of the Fermi level it is lowest (0.26) at +0.65 eV.", "The remaining notes are on the crystal's structure and ground state.", "The crystal lies 33 meV per atom above another structure of this formula, one from the Materials Project in space group Pnma."]}, "run_times": {"this_property": ["Our DFT code, r²SCAN single point with density of states (6 atoms, 600 k-points, 3,564-point k-mesh for the density of states): 31 s on 4 vCPUs (AMD EPYC)."]}}